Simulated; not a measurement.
{"film": "amorphous In–Ga–Zn oxide (In:Ga:Zn = 1:1:2)", "defect": "an added O₂ molecule", "series": "O₂ molecules in amorphous In–Ga–Zn oxide (In:Ga:Zn = 1:1:2), from site to site", "method": "Plane-wave PAW DFT in our DFT code, at the one k-point (¼, ¼, ¼) and at the film's own fixed lattice. r²SCAN found the structures, with the middle of a smooth cutoff at 330 eV in the searches and then at 540 eV. HSE06, DD-PBE0 and HISS are single points at those structures, at 510 eV. DD-PBE0 has 1/ε∞ = 0.28 of exact exchange, by the film's calculated ε∞, and HISS is a double range-separated hybrid. An even number of electrons was relaxed without spin, and then tested for a lower magnetic state in r²SCAN, but not in the hybrids. \"HSE06, relaxed\" is no single point, but has each structure converged again in HSE06. At each charge DFT relaxed starting structures about the site. Where a first round of those gave a form of the wanted sort, with an even number of electrons, a learned potential proposed more. The lowest form of that sort was taken, which needn't be the lowest in the cell. Where hops were searched, it then settled, step by step, into any lower minimum that it reaches with its charge kept, either over less than 0.2 eV or, if that minimum is no hop away, by a way no higher than its lowest hop. The film wasn't annealed about it. The two added O stay bonded: as a molecule at 0, a superoxide at −1 and a peroxide at −2. Unlike other even forms, the molecule was relaxed with spin, as a triplet, and has to keep at least 1.4 of its spin of 2 on its own atoms. Two separate added O may lie lower, and so may the charge −4, as two oxide ions. The first starts lay within about 3.5 Å of the chosen O, and were followed wherever they relaxed to. No dispersion correction was added, which would lower a molecule's energy in the film. Its turning and rattling are treated as harmonic vibrations, which is crude in a wide void. A formation energy has the Fermi level at the same method's conduction edge, counts O from ½O₂ at rest, and has Kumagai and Oba's correction for a charge's images. A level (q/q′) is the Fermi level at which those charges' lowest forms tie. Unless they say otherwise, levels are counted from the same method's conduction edge in the perfect cell, with its atoms at rest, so a positive one is in the band. The valence edge is that cell's highest filled level, and a level under it means that the holes would rather be in the band. Two charges' forms may lie at different places, and what is calculated from both then includes the energy of that move. The edges are from a 2×2×2 mesh through Γ. Electrons that spread over more than a quarter of the atoms are the band's, and give no value. Atoms' charges and spins, lengths and harmonic wavenumbers are r²SCAN's, the last with all but the defect's own atoms held. A free energy adds the ideal gases, those atoms' modes and an O₂'s spin states, less the chosen O's three modes for each O of the film that those atoms include or replace, and no other change in the film's vibrations or edges. To see whether the glass itself had relaxed, each of r²SCAN's forms was undone and relaxed, which can miss a gain. A form one hop away wasn't, and may include one. It's the end of a hop that was recorded, and others may end lower. In, Ga and Zn count as bonded to O, F or N within 2.65, 2.35 and 2.5 Å, and to Cl within 0.35 more. Two anions are bonded within 2.1 Å, or 2.3 with Cl. A metal's count of O leaves out an added O₂. Its bond to O is broken or made if it passes that length by 0.15 Å on both sides. Coordinates are in Å from the middle of the defect's anions, or from the O that has most of a lone hole, as are a form's distances to the chosen site and to other forms. The film's change leaves out any atom that is added or taken out, with its bonds.", "film's_making": "The film is modelled by 8 cubic, periodic and stoichiometric cells of 162 atoms, with no surface and no hydrogen of their own. A learned potential cooled each from a melt, at 30 K/ps from 1,900 to 700 K, at no pressure. Most compositions were cooled more slowly, but those like this one then tend to crystallise. r²SCAN relaxed the cells to zero pressure, though a cube keeps a shear stress of about 1 GPa, and aged them: it put a vacancy (neutral, and +2) or a proton at each O, or a hydride beside each metal atom, relaxed, undid that and relaxed again, and kept any form that was over 0.04 eV lower with no O–O or metal–metal bond. A wider search can still find lower ones. A sputtered or ALD film isn't made so, and its structure may differ.", "known_errors": "At 30 sites of ten such defects in three compositions, r²SCAN's search was repeated with up to twice the starts and other random shakes. Of their 55 forms, 51 kept their energy within 0.05 eV. The other four differed by 0.3 to 0.5 eV (20 to 35% of r²SCAN's mean gap), two each way, so a search can miss a lower form. In cells four times as large, relaxed again in r²SCAN at the lower cutoff and with no new search, 55 formation energies moved by 0.13 eV, and 39 levels by 0.12 (root mean squares; both about 9% of that gap). Those of charged added O, of two holes and of two trapped electrons moved by up to 0.5. At the same structures, 16 r²SCAN levels differed in VASP by 0.04 eV, and 47 formation energies by 0.08 (root mean squares; 3 and 6% of that gap). From each method's conduction edge, 27 two-electron levels of added O, and of N, F or Cl in an O's place, lay on average 0.60 eV higher in r²SCAN than in the RPA with G₀W₀'s edge, and 0.42 higher in HSE06 (20 and 14% of G₀W₀'s gap). DD-PBE0's and HISS's differed from the RPA's by 2 and 4% of it (root mean squares).", "lab_check": "No energy or level of this defect in an amorphous film was compared with a measurement, so those and their trends with composition are unchecked. We found no sound measured energy of a peroxide of In, Ga or Zn. In crystals, the enthalpies of making Li₂O₂, SrO₂ and BaO₂ from their metals' oxides and O₂ were compared with measured ones, at 298 K and with r²SCAN's harmonic modes. HSE06's were too high by 0.29 eV for each added O (a root mean square; 49% of their size), which misses our bar of 0.2 eV, DD-PBE0's by 49%, HISS's by 41% and r²SCAN's by 27%. HSE06's changes between metals were off by 17% of the measured changes, within our bar of 50%. HSE06's gap of amorphous InGaZnO₄ is 21% under measured ones, and DD-PBE0's and HISS's are 8 to 9% over.", "cell": {"atoms": "In18 Ga18 Zn36 O90", "side_Å": 12.79, "film's_density_g/cm³": 5.67}, "site": "cell 2, site 116, an O that was chosen beside its cell's widest void", "cell's_gap_eV": {"r²SCAN": 1.35, "HSE06": 2.46, "DD-PBE0": 3.45, "HISS": 3.37, "HSE06, relaxed": 2.51}, "calculated_static_permittivity_in_the_correction": 11.5, "charges": [{"charge": "0", "starting_structures": "27, of which 4 shared their charge with a band, or had another spin on the molecule", "it_is": "a triplet O₂ molecule", "bonds": ["O–O at 1.212 Å"], "its_anions": [{"atom": "O", "its_metals_(and_how_many_O_each_has)": "none", "Bader_charge_e": -0.02, "spin": 0.96}, {"atom": "O", "its_metals_(and_how_many_O_each_has)": "Zn at 2.46 Å (3 O)", "Bader_charge_e": -0.11, "spin": 0.86}], "from_the_chosen_site_Å": 2.77, "film's_change": {"furthest_move": "O by 0.29 Å"}, "its_own_atoms'_wavenumbers_cm⁻¹": [1521, 202, 200, 148, 134, 93], "formation_energy_eV": {"r²SCAN": 0.32, "HSE06": 0.75, "DD-PBE0": 0.73, "HISS": 0.66, "HSE06, relaxed": 0.73}, "to_add_for_a_free_energy_eV": {"against": "0.2 bar of O₂", "100 °C": 0.63, "250 °C": 0.86}}, {"charge": "−1", "starting_structures": "14", "it_is": "a superoxide ion", "bonds": ["O–O at 1.328 Å"], "its_anions": [{"atom": "O", "its_metals_(and_how_many_O_each_has)": "Zn at 2.09 Å (4 O)", "Bader_charge_e": -0.36, "spin": 0.48}, {"atom": "O", "its_metals_(and_how_many_O_each_has)": "Zn at 2.09 Å (3 O), Zn at 2.48 Å (4 O)", "Bader_charge_e": -0.44, "spin": 0.42}], "from_the_chosen_site_Å": 2.9, "film's_change": {"furthest_move": "O by 0.52 Å", "move_over_0.5_Å": "1 O"}, "atoms_within_3.5_Å_xyz": "O 0.62 -0.17 0.17; O -0.62 0.17 -0.17; Zn -1.68 -1.60 -0.51; Zn 2.27 0.10 -1.08; O -0.46 -1.74 -1.97; Zn -0.39 2.20 -1.58; O 0.93 0.89 -2.51; Ga -0.56 -0.19 -2.93; O -0.43 -0.61 2.92; O -0.70 3.02 0.08; O 1.16 1.89 2.30; O 3.17 -0.17 0.75; Ga -0.31 1.17 3.07; Zn 1.23 -2.64 -1.72; O 1.27 -3.24 0.21", "its_own_atoms'_wavenumbers_cm⁻¹": [1159, 359, 312, 221, 199, 141], "highest_filled_Kohn–Sham_level,_where_it's_over_the_valence_edge_and_lies_at_the_defect,_from_the_conduction_edge_eV": {"r²SCAN": -0.35, "HSE06": -1.61, "DD-PBE0": -2.63, "HISS": -2.66, "HSE06, relaxed": -1.44}, "formation_energy_eV": {"r²SCAN": 0.18, "HSE06": 0.37, "DD-PBE0": -0.08, "HISS": -0.17, "HSE06, relaxed": 0.32}, "of_which_the_images'_correction_in_r²SCAN_eV": 0.12, "to_add_for_a_free_energy_eV": {"against": "0.2 bar of O₂", "100 °C": 0.7}}, {"charge": "−2", "starting_structures": "40", "it_is": "a peroxide ion", "bonds": ["O–O at 1.497 Å"], "its_anions": [{"atom": "O", "its_metals_(and_how_many_O_each_has)": "Zn at 2.01 Å (3 O), In at 2.32 Å (4 O)", "Bader_charge_e": -0.67}, {"atom": "O", "its_metals_(and_how_many_O_each_has)": "Zn at 2.02 Å (3 O), Zn at 2.07 Å (4 O), Ga at 2.15 Å (4 O), In at 2.52 Å (4 O)", "Bader_charge_e": -0.79}], "from_the_chosen_site_Å": 2.26, "film's_change": {"furthest_move": "Zn by 0.93 Å", "move_over_0.5_Å": "2 Zn and 4 O", "bonds_broken": "1 In–O and 2 Zn–O", "bonds_made": "1 In–O, 1 Ga–O and 2 Zn–O"}, "atoms_within_3.5_Å_xyz": "O 0.12 -0.26 0.69; O -0.12 0.26 -0.69; Zn -0.33 -2.14 0.15; In -0.95 1.75 1.17; Zn 1.27 1.68 -1.04; Zn -2.08 0.36 -1.36; Ga 0.66 -0.79 -2.39; O 0.96 -2.24 -1.29; O 0.81 2.59 0.55; O -2.12 -1.72 -0.80; O -2.74 1.08 0.30; O 2.27 0.23 -1.99; O -0.78 0.46 -2.95; O -2.12 -1.21 2.21; O -0.64 1.17 3.17", "its_own_atoms'_wavenumbers_cm⁻¹": [857, 474, 426, 366, 277, 215], "highest_filled_Kohn–Sham_level,_where_it's_over_the_valence_edge_and_lies_at_the_defect,_from_the_conduction_edge_eV": {"r²SCAN": -0.41, "HSE06": -1.6, "DD-PBE0": -2.61, "HISS": -2.59, "HSE06, relaxed": -1.5}, "formation_energy_eV": {"r²SCAN": -0.03, "HSE06": 0.03, "DD-PBE0": -0.83, "HISS": -0.84, "HSE06, relaxed": -0.03}, "of_which_the_images'_correction_in_r²SCAN_eV": 0.39, "to_add_for_a_free_energy_eV": {"against": "0.2 bar of O₂"}}], "between_the_charges'_forms_in_r²SCAN_Å": {"0 and −1": 0.4, "0 and −2": 1.5, "−1 and −2": 1.6}, "levels_from_the_conduction_edge_eV": {"(0/−2)": {"r²SCAN": -0.18, "HSE06": -0.36, "DD-PBE0": -0.78, "HISS": -0.75, "HSE06, relaxed": -0.38}, "(0/−1)": {"r²SCAN": -0.14, "HSE06": -0.38, "DD-PBE0": -0.8, "HISS": -0.82, "HSE06, relaxed": -0.41}, "(−1/−2)": {"r²SCAN": -0.21, "HSE06": -0.34, "DD-PBE0": -0.75, "HISS": -0.68, "HSE06, relaxed": -0.35}}, "correlation_energy_U,_the_second_electron's_level_less_the_first's_eV": {"r²SCAN": -0.07, "HSE06": 0.05, "DD-PBE0": 0.05, "HISS": 0.14, "HSE06, relaxed": 0.06}, "stablest_of_these_charges_at_the_conduction_edge,_before_any_hop": {"r²SCAN": "−2", "HSE06": "−2", "DD-PBE0": "−2", "HISS": "−2", "HSE06, relaxed": "−2"}, "those_methods_agree_on_it": true, "note_on_the_runs": "A run of rough relaxations has up to four, with the time of all and the steps of the longest.", "run_times": ["rough r²SCAN relaxations of a search, in our DFT code, 8 runs (162 to 164 atoms): 45 to 2,020 s each on 8 vCPUs (AMD EPYC, Intel Xeon).", "rough r²SCAN relaxations of a search, in our DFT code, 28 runs (162 to 164 atoms): 78 to 2,185 s each on 4 vCPUs (AMD EPYC, Intel Xeon).", "relaxations with a learned potential, and not DFT, 2 runs (164 atoms): 6 to 7 s each on one shared H100.", "r²SCAN relaxation and single point, in our DFT code (164 atoms): 1,393 s on 16 vCPUs (Intel Xeon).", "single points in HSE06, DD-PBE0, HISS, with the search for lower states, in our DFT code, 3 runs (164 atoms): 66 to 146 s each on one H100.", "HSE06 relaxation and single point, in our DFT code, 3 runs (164 atoms): 23 to 72 s each on one H100.", "r²SCAN force constants by finite differences, in our DFT code, 4 runs (162 to 164 atoms): 301 to 1,185 s each on 8 vCPUs (AMD EPYC, Intel Xeon).", "r²SCAN relaxation and single point, in our DFT code, 3 runs (162 to 164 atoms): 161 to 1,207 s each on 8 vCPUs (AMD EPYC, Intel Xeon).", "the molecule O₂ in each method, in our DFT code (2 atoms): 54 s on one H200.", "single points in HSE06, DD-PBE0, HISS, with the search for lower states, in our DFT code (162 atoms): 46 s on one H200.", "HSE06 relaxation and single point, in our DFT code (162 atoms): 19 s on one H200.", "single points in r²SCAN, HSE06, DD-PBE0, HISS, with the search for lower states, in our DFT code (162 atoms): 120 s on one H200.", "single points in HSE06, with the search for lower states, in our DFT code (162 atoms): 39 s on one H200."]}